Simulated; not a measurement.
{"formula": "Ni8Al", "space_group": "I4/mmm", "property": "electric field gradients and quadrupole couplings", "method": {"name": "r²SCAN", "program": "our DFT code", "known_error": "In our tests on 74 crystals, none a known magnet or with a U, 83 quadrupole couplings lay typically 10% from the measured ones, but small ones can be far off, and in four salts with nearly degenerate d orbitals Fe's Mössbauer splittings were mostly 1.6 to 3 times too large."}, "notes": ["The gradients are for atoms at rest. Vzz is the tensor's principal value of largest size. A coupling is the size of eQVzz/h, for the isotope's tabulated quadrupole moment Q (Stone, IAEA, INDC(NDS)-0833, 2021). A site's number counts its element's sites in the structure's order.", "The gradients are those of the magnetic state, whose order, uneven filling of the orbitals or slight distortion can give a site a gradient or an asymmetry that the structure's symmetry forbids. Where it makes a site's atoms differ, the largest is given. An NQR line leaves out the hyperfine field of that order, which would split it.", "The remaining notes are on the crystal's structure and ground state.", "r²SCAN can give a metal moments that are too large, or that the real one lacks, and can choose the wrong order."], "caution": "Some of these results are doubtful; see the notes after them.", "values": {"sites": {"Ni1": {"Vzz_1e21_V_per_m2": 1.33, "asymmetry": 0.25, "isotope": "61Ni", "quadrupole_coupling_size_MHz": 5.2, "highest_NQR_line_MHz": 2.63}, "Ni2": {"Vzz_1e21_V_per_m2": -0.96, "asymmetry": 0.58, "isotope": "61Ni", "quadrupole_coupling_size_MHz": 3.75, "highest_NQR_line_MHz": 1.98}, "Al": {"Vzz_1e21_V_per_m2": 0.07, "asymmetry": 0.0, "Vzz_axis": "along c", "isotope": "27Al", "quadrupole_coupling_size_MHz": 0.231, "highest_NQR_line_MHz": 0.069}}}, "structure": {"cell": {"a": 7.411, "c": 3.506}, "sites": [["Ni", "8h", 0.3322, 0.3322, 0], ["Ni", "8i", 0.3348, 0, 0], ["Al", "2a", 0, 0, 0]], "relaxed_in": "r²SCAN", "starting_structure": "a calculated one from the Alexandria database"}, "ground_state": {"method": "r²SCAN", "program": "our DFT code", "energy_above_hull_meV_per_atom": 24, "magnetic_order": "ferromagnetic"}, "notes_on_the_results": {"notes": ["At Al, a coarser mesh of k-points changes the gradient by 9%.", "By Löwdin's projections, Al's p orbital along the axis of Vzz holds 0.88 electrons, and the two across it 0.92 each on average. These counts move charge from anions to cations, so they compare only between sites with like neighbours, and to about 0.03 electron. In our tests an imbalance of under 0.2 electron followed the gradient poorly.", "The gradient at Ni1 and Ni2 is less sure than the known error says. In our repeats of gradients over 0.3 × 10²¹ V/m² that passed our other checks, our DFT code's and VASP's sizes differed by over a quarter at 17 of 48 sites of Ni and 12 of 44 of Ir, against 4% of all others.", "At Ni1 and Ni2, a coarser mesh of k-points may change the gradient by up to a quarter, or by 0.04 × 10²¹ V/m² where it is small."]}, "run_times": {"this_property": ["Our DFT code, r²SCAN single point with electric field gradients, 2 runs (9 atoms, spin-polarised): 43 s (2,187 k-points) and 65 s (3,993 k-points) on 16 vCPUs (AMD EPYC).", "Our DFT code, r²SCAN single point (9 atoms, 1,029 k-points, spin-polarised): 89 s on 4 vCPUs (AMD EPYC).", "Together these used 35 vCPU-minutes."]}}